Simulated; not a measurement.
{"material": "P6₃/mmc Ti₂AlN(0001) on P6₃/mmc NiSb(10-10)", "family": "joints between two conductors", "design": {"substrate": "NiSb", "film": "Ti2AlN", "fit": 1}, "method": "One abrupt interface between two stoichiometric slabs in vacuum, at 0 K, with the film strained to the substrate. Indices are on the axes of each space group's standard setting. Each crystal was relaxed beforehand in r²SCAN+rVV10 in VASP. The learned potential PET-MAD ranked its faces and endings, and with D3 chose the arrangement, and but for magnetic metals and some other magnets set the film's thinning and inner displacements and each slab's far face, which DFT holds as they are. r²SCAN+rVV10 in our DFT code (PAW, 480 eV, dipole correction) relaxed up to 6 Å on each side of the interface, and the same atoms of each slab alone, for up to three pairs of endings. The values are those of the pair with the highest work of separation less the cost of its two cuts, which is the potential's less what the bare slabs gain in DFT.", "check_against_measurements": {"summary": "The works were compared with published values for 30 pairs. The 6 pairs of solid elements, whose values rest on estimated surface energies, were 0.27 J/m² off (root mean square), but the 24 of a metal on a carbide, nitride or boride, mostly measured as liquid drops and then raised by 28% (the median by which the solid metals' calculated surface energies exceed their liquids' measured surface tensions), were 1.3 J/m² too high on average, and their differences hardly beat predicting none (1.15 against 1.26 J/m²). The work functions of 41 faces, nearly all of elements, were 0.31 eV off, and 0.11 eV too low on average. Works between other compounds, and the distance, are unchecked. About a fifth of the library was added after this comparison: most of its magnets, ordered alloys and semimetals, every crystal of over 24 atoms, and those with Pr, Nd or a noble gas.", "properties": {"work of separation": {"bar": "missed, with an error in a change of 1.18 J/m², against a bar of 0.45 and 1.44 for predicting no change", "least_change_taken_as_resolved": "1.45 J/m²"}, "contact potential": {"bar": "missed, with an error in a change of 0.41 eV, against a bar of 0.30 and 0.82 for predicting no change", "least_change_taken_as_resolved": "0.45 eV"}}}, "warnings": ["Nothing tests how far the two crystals would react in time, or whether this interface could be grown. Other faces, endings or oxygen contents can give very different values."], "caution": "Some of these results are doubtful; see the notes after them.", "substrate": {"formula": "NiSb", "space_group": "P6_3/mmc", "lattice_lengths_A": [3.915, 3.915, 5.102], "face": "(10-10)", "cells_in_the_ending": 1, "outer_planes_before_relaxing": "Sb, Ni₂ at 1.1 Å, Sb at 2.3 Å", "on_the_relaxed_bare_face": "each element's outermost atom lies at a depth of 0.0 Å for Sb and 1.1 Å for Ni", "bare_work_function_eV": 4.76}, "film": {"formula": "Ti2AlN", "space_group": "P6_3/mmc", "lattice_lengths_A": [2.975, 2.975, 13.605], "face": "(0001)", "cells_in_the_ending": 1, "outer_planes_before_relaxing": "Ti, N at 1.2 Å, Ti at 2.3 Å", "on_the_relaxed_bare_face": "each element's outermost atom lies at a depth of 0.0 Å for Ti, 1.1 Å for N and 4.6 Å for Al", "note": "The lattice lengths are the unstrained crystal's, and the bare levels the strained film's.", "bare_work_function_eV": 4.87}, "fit": "8 cells of Ti₂AlN(0001) on 3 of NiSb(10-10), with [1-100] along [0001], in 59.9 Å² and 112 atoms; the film is strained by −1.0% and −1.3% in the plane and +0.8% along its normal", "values": {"work_of_separation_J_per_m2": 3.05, "shortest_distance_across_A": 2.54, "contact_potential_eV": 0.12}, "standard_errors": {}, "definitions": {"work_of_separation_J_per_m2": "The energy to part the interface into two relaxed slabs, with the film still strained.", "shortest_distance_across_A": "The shortest distance between an atom of the substrate and one of the film.", "contact_potential_eV": "The film's work function less the substrate's, on the bare faces that join."}, "search": ["the learned potential PET-MAD, with D3's dispersion, relaxed 32 placings of 2 pairs of endings, and has a work of separation of 3.62 J/m² for this one", "NiSb ends, before relaxing and in one cell of its face, in Sb, Ni₂ at 1.1 Å, Sb at 2.3 Å", "Ti₂AlN ends, before relaxing and in one cell of its face, in Ti, N at 1.2 Å, Ti at 2.3 Å"], "other_endings": [], "bonding": "shortest distance across 2.54 Å (Ti–Ni, the film's atom first); contacts within 1.17 times their covalent radii and 0.7 Å of both atoms' shortest: Ti–Ni 20.0 per nm² at 2.54–3.28 Å, Ti–Sb 15.0 per nm² at 2.65–3.08 Å", "structure": {"cell_A": [[0.0, 5.102, 0.0], [-11.744, 0.0, 0.0], [0.0, 0.0, 40.32]], "symbols": "Sb Ni Ni Sb Sb Ni Ni Sb Sb Ni Ni Sb Sb Ni Ni Sb Sb Ni Ni Sb Sb Ni Ni Sb Sb Ni Ni Sb Sb Ni Ni Sb Sb Ni Ni Sb Sb Ni Ni Sb Sb Ni Ni Sb Sb Ni Ni Sb Al Ti N Ti Al Ti N Ti Al Ti N Ti Al Ti N Ti Al Ti N Ti Al Ti N Ti Al Ti N Ti Al Ti N Ti Al Ti N Ti Al Ti N Ti Al Ti N Ti Al Ti N Ti Al Ti N Ti Al Ti N Ti Al Ti N Ti Al Ti N Ti", "substrate_atoms": 48, "positions_from_the_learned_potential_A": [[-7.83, 1.27, 7.37], [-5.87, 0.03, 8.53], [-5.87, 2.52, 8.53], [-3.92, 3.83, 9.45], [-5.87, 1.28, 10.73], [-3.92, 5.09, 11.8], [-3.91, 2.56, 11.8], [-5.87, 3.83, 12.92], [-7.83, 1.28, 14.05], [-5.87, 5.08, 15.21], [-5.87, 2.52, 15.14], [-3.91, 3.8, 16.23], [-5.87, 1.2, 17.45], [-7.5, 0.5, 19.6], [-7.88, 2.56, 18.38], [-5.87, 3.59, 19.4], [-3.91, 1.27, 7.37], [-1.96, 0.03, 8.53], [-1.96, 2.52, 8.53], [-0.0, 3.83, 9.45], [-1.96, 1.28, 10.73], [-0.0, 5.09, 11.8], [-11.74, 2.56, 11.8], [-1.96, 3.83, 12.92], [-3.91, 1.28, 14.05], [-1.97, 0.01, 15.2], [-1.92, 2.56, 15.15], [-11.74, 3.79, 16.32], [-1.9, 1.35, 17.44], [-4.25, 0.49, 19.6], [-3.86, 2.55, 18.39], [-2.08, 3.99, 19.4], [-11.74, 1.27, 7.37], [-9.79, 0.03, 8.53], [-9.79, 2.52, 8.53], [-7.83, 3.83, 9.45], [-9.79, 1.28, 10.73], [-7.83, 5.09, 11.8], [-7.83, 2.56, 11.8], [-9.79, 3.83, 12.92], [-11.74, 1.28, 14.05], [-9.77, 0.01, 15.2], [-9.83, 2.56, 15.15], [-7.84, 3.8, 16.23], [-9.84, 1.34, 17.44], [-11.74, 0.03, 18.46], [-0.0, 2.43, 19.28], [-9.67, 3.99, 19.41], [-4.41, 0.79, 32.95], [-5.88, 5.05, 30.72], [-4.41, 4.2, 29.54], [-4.41, 0.79, 28.36], [-5.88, 5.04, 26.14], [-4.41, 0.81, 23.93], [-4.41, 4.19, 22.76], [-5.88, 5.09, 21.64], [-7.34, 0.79, 32.95], [-8.81, 5.05, 30.72], [-7.34, 4.2, 29.54], [-7.34, 0.79, 28.36], [-8.81, 5.04, 26.14], [-7.34, 0.81, 23.93], [-7.34, 4.19, 22.76], [-8.8, 5.07, 21.69], [-5.87, 3.34, 32.95], [-7.34, 2.5, 30.72], [-5.88, 1.65, 29.54], [-5.88, 3.35, 28.36], [-7.34, 2.49, 26.14], [-5.88, 3.34, 23.91], [-5.88, 1.69, 22.72], [-7.37, 2.49, 21.51], [-10.28, 0.79, 32.95], [-0.0, 5.05, 30.72], [-10.28, 4.2, 29.54], [-10.28, 0.79, 28.36], [-0.0, 5.04, 26.14], [-10.3, 0.78, 23.92], [-10.3, 4.18, 22.77], [-0.0, 5.02, 21.42], [-8.81, 3.34, 32.95], [-10.28, 2.5, 30.72], [-8.81, 1.65, 29.54], [-8.81, 3.35, 28.36], [-10.28, 2.49, 26.14], [-8.81, 3.34, 23.93], [-8.82, 1.66, 22.77], [-10.31, 2.48, 21.63], [-1.47, 0.79, 32.95], [-2.94, 5.05, 30.72], [-1.47, 4.2, 29.54], [-1.47, 0.79, 28.36], [-2.94, 5.04, 26.14], [-1.46, 0.78, 23.92], [-1.45, 4.18, 22.77], [-2.95, 5.07, 21.69], [-0.0, 3.34, 32.95], [-1.47, 2.5, 30.72], [-0.0, 1.65, 29.54], [-0.0, 3.35, 28.36], [-1.47, 2.49, 26.14], [-0.0, 3.35, 23.93], [-0.01, 1.62, 22.76], [-1.45, 2.47, 21.62], [-2.94, 3.34, 32.95], [-4.41, 2.5, 30.72], [-2.94, 1.65, 29.54], [-2.94, 3.35, 28.36], [-4.41, 2.49, 26.14], [-2.94, 3.34, 23.93], [-2.94, 1.66, 22.77], [-4.38, 2.49, 21.51]], "relaxed_positions_A": [[-7.83, 1.27, 7.37], [-5.87, 0.03, 8.53], [-5.87, 2.52, 8.53], [-3.92, 3.83, 9.45], [-5.87, 1.28, 10.73], [-3.92, 5.09, 11.8], [-3.91, 2.56, 11.8], [-5.87, 3.83, 12.92], [-7.83, 1.28, 14.05], [-5.87, 5.07, 15.2], [-5.87, 2.52, 15.15], [-3.91, 3.8, 16.25], [-5.87, 1.18, 17.45], [-7.25, 0.57, 19.71], [-7.9, 2.55, 18.41], [-5.87, 3.51, 19.5], [-3.91, 1.27, 7.37], [-1.96, 0.03, 8.53], [-1.96, 2.52, 8.53], [-0.0, 3.83, 9.45], [-1.96, 1.28, 10.73], [-0.0, 5.09, 11.8], [-11.74, 2.56, 11.8], [-1.96, 3.83, 12.92], [-3.91, 1.28, 14.05], [-1.99, 0.02, 15.21], [-1.89, 2.58, 15.15], [-11.74, 3.82, 16.36], [-1.89, 1.38, 17.42], [-4.5, 0.58, 19.72], [-3.85, 2.56, 18.41], [-2.12, 4.07, 19.45], [-11.74, 1.27, 7.37], [-9.79, 0.03, 8.53], [-9.79, 2.52, 8.53], [-7.83, 3.83, 9.45], [-9.79, 1.28, 10.73], [-7.83, 5.09, 11.8], [-7.83, 2.56, 11.8], [-9.79, 3.83, 12.92], [-11.74, 1.28, 14.05], [-9.76, 0.02, 15.21], [-9.85, 2.58, 15.15], [-7.83, 3.8, 16.25], [-9.86, 1.38, 17.42], [-11.74, 0.11, 18.49], [-0.0, 2.55, 19.44], [-9.63, 4.07, 19.45], [-4.41, 0.75, 33.07], [-5.88, 5.01, 30.83], [-4.41, 4.16, 29.65], [-4.41, 0.75, 28.48], [-5.88, 5.0, 26.26], [-4.41, 0.77, 24.04], [-4.41, 4.14, 22.86], [-5.88, 5.05, 21.75], [-7.34, 0.75, 33.07], [-8.81, 5.01, 30.83], [-7.34, 4.16, 29.65], [-7.34, 0.75, 28.48], [-8.81, 5.0, 26.26], [-7.35, 0.77, 24.03], [-7.34, 4.14, 22.86], [-8.77, 5.04, 21.76], [-5.87, 3.3, 33.07], [-7.34, 2.45, 30.83], [-5.88, 1.61, 29.65], [-5.88, 3.3, 28.48], [-7.34, 2.45, 26.26], [-5.88, 3.3, 24.03], [-5.88, 1.64, 22.84], [-7.36, 2.44, 21.64], [-10.28, 0.75, 33.07], [-0.0, 5.01, 30.83], [-10.28, 4.16, 29.65], [-10.28, 0.75, 28.48], [-0.0, 5.0, 26.26], [-10.3, 0.74, 23.99], [-10.3, 4.13, 22.82], [-0.0, 4.98, 21.49], [-8.81, 3.3, 33.07], [-10.28, 2.45, 30.83], [-8.81, 1.61, 29.65], [-8.81, 3.3, 28.48], [-10.28, 2.45, 26.26], [-8.82, 3.29, 24.02], [-8.82, 1.62, 22.85], [-10.29, 2.43, 21.65], [-1.47, 0.75, 33.07], [-2.94, 5.01, 30.83], [-1.47, 4.16, 29.65], [-1.47, 0.75, 28.48], [-2.94, 5.0, 26.26], [-1.45, 0.74, 23.99], [-1.45, 4.13, 22.82], [-2.98, 5.04, 21.76], [-0.0, 3.3, 33.07], [-1.47, 2.45, 30.83], [-0.0, 1.61, 29.65], [-0.0, 3.3, 28.48], [-1.47, 2.45, 26.26], [-0.0, 3.3, 23.98], [-0.0, 1.58, 22.79], [-1.46, 2.43, 21.65], [-2.94, 3.3, 33.07], [-4.41, 2.45, 30.83], [-2.94, 1.61, 29.65], [-2.94, 3.3, 28.48], [-4.41, 2.45, 26.26], [-2.93, 3.29, 24.02], [-2.93, 1.62, 22.85], [-4.39, 2.44, 21.64]], "largest_force_eV_per_A": 0.024}, "notes_on_the_results": {"warnings": ["The joined cell has rearranged, moving an atom of Ni in NiSb by 1.4 Å, and another search could end elsewhere."]}, "run_times": ["structure search with the learned potential PET-MAD and D3 (112 atoms): 179 s on 16 vCPUs (AMD EPYC).", "r²SCAN+rVV10 relaxation of a slab in our DFT code, 3 runs (48 to 112 atoms): 50 to 201 s each on 16 vCPUs (AMD EPYC).", "r²SCAN+rVV10 single point of a slab in our DFT code, 3 runs (48 to 112 atoms): 50 to 234 s each on 16 vCPUs (AMD EPYC)."]}